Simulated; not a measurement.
{"formula": "Na2AuBi", "space_group": "Cmcm", "property": "lattice thermal conductivity", "of": {"temperature_K": 300}, "method": {"name": "the phonons' Boltzmann equation with three-phonon, four-phonon and isotope scattering, and wave-like tunnelling between branches, on forces from r²SCAN+rVV10", "program": "The DFT code, phono3py 4.13 and FourPhonon 1.3, with our own scripts for the force constants", "known_error": "In our tests near 300 K, some in PBEsol, crystals that were too anharmonic for this method or had imaginary modes came out at 0.3 to 4 times the measured value."}, "notes": ["The crystal is taken as perfectly ordered, and any mixing of its elements on one kind of site, as in a solid solution, would usually lower the conductivity, and greatly if their masses differ widely.", "Wavevectors q are in the reciprocal axes of the conventional cell.", "The vibrations are calculated without spin–orbit coupling, which can shift them with such heavy atoms.", "The remaining notes are on the crystal's structure and ground state.", "The ground state's two gaps alone don't show whether spin–orbit coupling has inverted the bands.", "Without spin–orbit coupling, the gap in r²SCAN+rVV10 of a compound of Pb, Bi or Po can be far wider than the real one, as it is in PbTe and Bi₂Te₃.", "With spin–orbit coupling a gap in r²SCAN+rVV10 is usually too narrow, unless the bands are inverted, so it needn't be nearer the real one than the gap without."], "caution": "Some of these results are doubtful; see the notes after them.", "values": {"conductivity_W_per_m_K": null}, "structure": {"cell": {"a": 9.35, "b": 7.644, "c": 5.822}, "sites": [["Na", "8g", 0.1798, 0.3265, 0.25], ["Au", "4a", 0, 0, 0], ["Bi", "4c", 0, 0.6913, 0.25]], "relaxed_in": "r²SCAN+rVV10", "starting_structure": "a calculated one from the Materials Project"}, "ground_state": {"method": "r²SCAN+rVV10", "program": "dft", "energy_above_hull_meV_per_atom": 0, "magnetic_order": "none"}, "notes_on_the_results": {"notes": ["The conductivity isn't settled, since at 300 K the calculated widths of its phonons are on average 9.9% of their frequencies, and we trust this perturbation theory only up to 8%. The fitted force constants give no imaginary phonon.", "The solution itself came to 0.64 W/(m K), as a mean over directions. That and the figures below may be far off, and count as no values. In our tests, crystals that were too anharmonic mostly came out at 0.4 to 0.9 times their measured conductivities, but CuI at 4 times. The force constants were fitted to the forces in 140 randomly displaced supercells, with Born charges found by perturbation theory with r²SCAN.", "By direction, the solution came to 0.57 W/(m K) along a, 0.49 along b and 0.85 along c.", "The heat capacity is 1.55 MJ/(m³ K). In displacements as large as classical thermal motion's, the cubic forces are 29% of the harmonic ones. The strongest bonds set that figure, which says little of a loosely held atom. Over all the modes, most of which carry little heat, the phonons' widths are on average 9.9% of their frequencies. Four-phonon collisions make 28% of the scattering of those that carry the heat.", "Half of the heat is carried by phonons below 20 cm⁻¹, and nine tenths below 120, in a spectrum that reaches 199. Half is carried by free paths of over 14 nm, in modes that hold 0.56% of the heat capacity. Half is carried by phonons that are faster than 1.2 km/s, and half by those that live longer than 11 ps. These medians follow whichever modes still carry the heat, so more scattering can raise them.", "By frequency, in steps of 20 cm⁻¹ from zero, the shares of the heat are 49, 26, 7, 3, 3, 3, 5 and 4%, with 1% above 160. By branch, counted from the lowest at each wavevector, the first 6 carry 23, 29, 19, 3, 3 and 3%, and the other 18 together 20%.", "These are the 8 modes with the largest shares of the heat on this mesh of 1,386 wavevectors, each with its number of equivalent wavevectors, its frequency, speed and lifetime, and their joint share: branch 2 at q = (0, 1/9, 0), ×2, 8 cm⁻¹, 1.6 km/s, 140 ps, 3.6%; branch 2 at q = (1/7, 1/9, 1/11), ×8, 14 cm⁻¹, 1.8 km/s, 34 ps, 3.4%; branch 3 at q = (1/7, 0, 0), ×2, 13 cm⁻¹, 2.5 km/s, 54 ps, 3.4%; branch 2 at q = (0, 0, 1/11), ×2, 8 cm⁻¹, 1.6 km/s, 110 ps, 2.9%; branch 1 at q = (1/7, 1/9, 0), ×4, 10 cm⁻¹, 1.4 km/s, 67 ps, 2.4%; branch 2 at q = (1/7, 0, 0), ×2, 6 cm⁻¹, 1.2 km/s, 140 ps, 2.2%; branch 3 at q = (1/7, 1/9, 1/11), ×8, 21 cm⁻¹, 2.2 km/s, 14 ps, 2.2%; branch 1 at q = (1/7, 0, 1/11), ×4, 10 cm⁻¹, 1.4 km/s, 50 ps, 1.8%. The modes nearest Γ also stand for the longer waves that the mesh misses, so their shares, and those of the lowest frequencies, depend on the mesh. The four-phonon rates are sampled at random, so the lifetime and share of a mode that is scattered mostly that way can be far off.", "It would be 40% higher without four-phonon scattering, the same with one isotope of each element, and 1% lower by relaxation times, which treat every collision as resisting the flow. Tunnelling between modes gives 17% of it, or 0.11 W/(m K), which is left out of the shares of the heat above. Our own correction for the longest sound waves, which phono3py's mesh samples poorly, gives 12% of the conductivity. In grains of 100 nm, whose walls scatter every phonon, it is 0.51 W/(m K), or 80% as much. That includes 0.11 W/(m K) of tunnelling, which was calculated again with the walls' scattering added to the modes' widths. Of the heat in those grains, tunnelling aside, half is carried below 25 cm⁻¹ and nine tenths below 131, and the lowest three branches carry 63%. With tunnelling, the conductivity within such a grain is 0.43 W/(m K) along a, 0.36 along b and 0.73 along c. Tunnelling isn't calculated again for the mean values without four-phonon scattering and with one isotope of each element, but is held at 0.11 W/(m K).", "By the fitted force constants, the lowest optical mode at Γ is 34 cm⁻¹, moving the atoms mostly along a, with 98% of its kinetic energy on Au; and the lowest mode of the waves that double the cell, at q = (1/2, 1/2, 0), is 16 cm⁻¹, moving the atoms mostly along a, with 90% of its kinetic energy on Au. Under 40 cm⁻¹ the fit can be off by tens of cm⁻¹, and can hide a weak instability. A mode can be low because its atoms are heavy, so these shares needn't show which atom is held most loosely.", "At 300 K its phonons are strongly damped. Heat then also shifts their frequencies, which is left out, and can change the value by a third or more.", "A separate calculation of its harmonic spectrum, by frozen waves, found no imaginary mode at its own wavevectors.", "The remaining notes are on the crystal's structure and ground state.", "Learned potentials relaxed some other structures of this formula and put them higher, and DFT didn't calculate them, so one may still be lower."]}, "run_times": {"this_property": ["Drawing of randomly displaced supercells: 1 s on 4 vCPUs (AMD EPYC).", "r²SCAN+rVV10 single point, 96 runs: from 8 s (32 atoms, 2×2×2 k-mesh) to 18 s (40 atoms, 16 k-points) on 16 vCPUs (AMD EPYC), summing to 18 min.", "r²SCAN+rVV10 single point, 48 runs: from 13 s (24 atoms, 2×2×2 k-mesh) to 27 s (32 atoms, 6 k-points) on 4 vCPUs (AMD EPYC), summing to 16 min.", "r²SCAN DFPT permittivity and Born charges with their ground state (8 atoms, 180 k-points, 2,880-point k-mesh for the density and further k-points of its own for the field's response): 2.2 min on 16 vCPUs (AMD EPYC).", "phono3py and FourPhonon, phonon Boltzmann transport with three-phonon scattering and randomly sampled four-phonon processes, after a fit of force constants to given forces (8 atoms, 1,386 three-phonon q-points): 4.5 min on 16 vCPUs (AMD EPYC).", "Together these used 7.6 vCPU-hours."]}}